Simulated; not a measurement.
{"title": "Selective deposition: binding and first reactions of Ru(EtCp)₂ [bis(ethylcyclopentadienyl)ruthenium] on hydroxylated hexagonal La₂O₃(0001), with 10.0 OH per nm²", "notation": "A star marks what is bound to the surface. EtCp is ethylcyclopentadienyl.", "series": [{"series": "Selective deposition: Ru(EtCp)₂ [bis(ethylcyclopentadienyl)ruthenium] on each surface", "what_changes": "the surface"}, {"series": "Selective deposition: each precursor on hydroxylated hexagonal La₂O₃(0001), with 10.0 OH per nm²", "what_changes": "the precursor"}], "method": {"slab": "The slab was cut from the bulk crystal, with 2 layers of five planes, of which the lowest is held. Water was split on it, at places that were sought with the learned potential PET-MAD and ranked in r²SCAN+rVV10. Its top layer is an oxyhydroxide, with one OH in twelve buried. Its back is bare and relaxed. For this record DFT relaxed all but the 45 held atoms of the slab's 108 (La₃₆H₁₂O₆₀), in a periodic cell of 11.79 by 11.79 Å at 120° (1.20 nm²) that is 35 Å high.", "dft": "Plane-wave PAW DFT, with a cutoff of 540 eV (around which the plane waves fade out), the Γ point alone, Gaussian smearing of 0.01 eV and a dipole correction. Each gas is one molecule in a box, at the same cutoff. Structures were converged on r²SCAN+rVV10's own forces, to 0.03 eV/Å unless a doubt says otherwise, by our optimiser, in which a learned potential only chooses the next point. Each energy is then a single point with a search for lower electronic states, magnetic ones included. The values in HSE06-D3(BJ), optB88-vdW, rev-vdW-DF2 and ωB97M-V are such single points on r²SCAN+rVV10's structures, and not those methods' own minima or saddles.", "search_for_poses": "Poses of the whole molecule were proposed by the learned potential PET-MAD-S 1.6.0 and another learned potential, from 240 starts and by brief heating. DFT relaxed 6 of the lowest. The bound state is the lowest that stayed whole, of those and of the reactions' own starts, and a lower one may exist.", "search_for_reactions": "The sorts of reaction were chosen by rule, from the molecule's groups and the face's sites. Each was searched with the potential PET-MAD (PET-MAD-S 1.6, learned from r²SCAN without spin), with D3(BJ) added, from many docked starts at a few sites of each kind and from the lowest poses, by climbing from half-made bonds and by driving them. A second search with a learned potential proposed further paths. DFT followed the likeliest paths of the likeliest sorts, going by their tops and by how firmly their products are held. A product is its own path's, and a lower one may lie at another site. A saddle has a negative curvature in DFT, and was followed down on both sides. No barrier was searched for between the gas, the bound state and a path's own start. A lower path, or another reaction altogether, may exist.", "warnings": "The optimiser's points go through the program's interface for dynamics, which can warn of a trajectory's energy whenever the search jumps to an unrelated structure. A real change of electronic state at a given structure shows against its single point, and is then listed as a doubt.", "states": "All of these are r²SCAN+rVV10's, unless a key names another method. An atom's number is its place in the cell, and a bonded neighbour is any atom within about 1.3 times the sum of the covalent radii, which at a saddle can be a mere contact. Energies count from the surface before the step, with any arriving gas far away. An imaginary wavenumber is from DFT's curvature along a direction that the optimiser's model gave, so its size is a lower limit. A slab's gap and edges are those of the whole thin slab at its k-points, surface states and underside included, so they aren't the material's own. Where a molecule has no bound empty level, its LUMO is a state of its box. The dipole is the whole cell's, and is positive where its positive end is on top. Lists of vibrations hold the other atoms still, and so can give a smaller imaginary one. Positions are those of the molecule and the atoms that hold it, with the vacuum along +z."}, "known_errors": ["This method's transition states missed our check against measurements: r²SCAN+rVV10 put 18 of 19, mostly of small molecules on silicon and metals, lower against the gas than experiments do, and was off by 0.38 eV on average (76% of their mean size, or 3.7 decades in a rate at 250 °C), and rev-vdW-DF2 by 0.30 eV (59%). A second check judged r²SCAN+rVV10's mean errors by pass marks that we fixed beforehand. Its measurements are mostly of small molecules, and its desorptions mostly of weakly bound ones, near 200 K. The 55 free-energy barriers to desorption from metals were 22% off, mostly too high, which passes, but is no better than guessing one value for all (rev-vdW-DF2 was 30% off, mostly too low, and misses). Without Au and Ag r²SCAN+rVV10's error is 32%, which would miss. The 31 on bare oxides and graphite were 18% off, which passes (rev-vdW-DF2 was 29% off, and misses). The 20 prefactors of desorption were 1.5 decades off, mostly too high, which only just passes, but is no better than guessing one value for all. The 16 free-energy barriers to a first reaction on metals were 26% off, mostly too low, which misses (rev-vdW-DF2 was 26% off, mostly too low, and misses). The 14 free-energy barriers to a layer's decomposition on metals were 51% off, mostly too high, which misses, and is no better than guessing one value for all (rev-vdW-DF2 was 50% off, and misses). The worst was four times too high, in a perfect layer that left its fragments no free site, and 3 more layers gave no value. The 10 chances that a precursor reacts at a collision were 4.2 decades off, too high in 8, which misses, and is no better than guessing one value for all (rev-vdW-DF2 was 4.0 decades off, too high in 8, and misses). About half of those references are our estimates from the dose that saturates a face, whereas the calculation is for its best site. The 12 chances that H₂ or CH₄ reacts at a collision with a metal were 1.6 decades off, too high in 12, which passes (rev-vdW-DF2 was 1.0 decades off, too high in 10, and passes). The 43 full layers' densities were 27% off, which misses. On metals the outcome was right for 42 of 43 molecules that react on heating, and 18 of 27 that leave whole, which misses. Another 5 of its slowest cases hadn't ended. No rate was checked for a precursor of Mo, Ru or Hf, on a native oxide, or for any precursor on a layer.", "In r²SCAN+rVV10, 39 bound states moved by 0.02 eV on average (1% of the binding), and by 0.2 eV at most. The tops of 34 fastest reactions moved by 0.11 eV (11% of the barrier): four were lower by 0.1 to 0.5 eV, and three were higher, the worst by 0.8 and 1.2 eV. Once a slower reaction's top fell by 0.5 eV, which made it the fastest. Both searches share their potentials and their rules for sites, so they can miss the same path.", "Outside the rates, energies are electronic ones, extrapolated to no smearing, with no zero-point, thermal or entropy terms and no spin–orbit coupling. They hold for this slab and coverage, and the slab's size wasn't varied for this case.", "The face is one ideal slab, without steps, defects or impurities other than any that its description names, and it carries one such molecule in each cell.", "These are calculated steps on ideal slabs, and no forecast of whether or where a film grows, even where the methods agree. A rule that we built on such steps called 22 of 50 published cases of selective deposition rightly (44%), where always saying “no selectivity” gets 25.", "The La₂O₃ slab isn't in its lowest form. The values here count from the slab as it was prepared, unless they say otherwise. We didn't test whether a state has taken a lower form."], "doubts": ["The ending has many forms. This is the lowest that a search found in this cell, and an adsorbate may bring about a lower one."], "binding": {"value": {"quantity": "adsorption energy, which is negative where it binds. With its sign turned it's the barrier to desorption, if none lies in the way of adsorption", "eV": {"r²SCAN+rVV10": -1.0, "HSE06-D3(BJ)": -1.25, "optB88-vdW": -1.09, "rev-vdW-DF2": -0.81, "ωB97M-V": -1.03}, "agreement": "The slab's 5 methods with dispersion agree on the sign, and span 0.44 eV, or 44% of r²SCAN+rVV10's value."}, "relaxed_poses_above_the_lowest_in_r²SCAN+rVV10_eV": "0.00, 0.01, 0.02, 0.03, 0.04, 0.08. These are the relaxations' own energies, before any search for a lower magnetic state.", "held_by": "no bond or hydrogen bond, going by distances", "shortest_distances_Å": {"its H to the face's La": 2.89}, "states": {"the surface alone": {"bonded_neighbours_Å": {"La77": "8 O at 2.40 to 2.82", "O101": "H104 0.96, La80 2.48, La78 2.50"}, "bader_charges_e": {"La77": 2.15, "O101": -1.28}, "gap_eV": {"r²SCAN+rVV10": 3.76, "HSE06-D3(BJ)": 4.39}, "band_edges_from_the_vacuum_eV": {"r²SCAN+rVV10": {"highest_filled": -4.61, "lowest_empty": -0.85}, "HSE06-D3(BJ)": {"highest_filled": -5.22, "lowest_empty": -0.83}}, "dipole_e_Å": 0.69}, "the free molecule": {"bonded_neighbours_Å": {"Ru109": "10 C at 2.18 to 2.19", "H117": "C110 1.08", "H139": "C130 1.08"}, "bader_charges_e": {"Ru109": 0.66, "H117": 0.04, "H139": 0.03}, "homo_lumo_gap_eV": {"r²SCAN+rVV10": 4.27, "HSE06-D3(BJ)": 5.01}}, "the bound molecule": {"bonded_neighbours_Å": {"La77": "8 O at 2.41 to 2.81", "O101": "H104 0.96, La78 2.48, La80 2.48", "Ru109": "10 C at 2.16 to 2.20", "H117": "C110 1.08", "H139": "C130 1.08"}, "bader_charges_e": {"La77": 2.15, "O101": -1.28, "Ru109": 0.64, "H117": 0.1, "H139": 0.06, "sum over the atoms from the gas": -0.01}, "gap_eV": {"r²SCAN+rVV10": 3.77, "HSE06-D3(BJ)": 4.41}, "dipole_e_Å": 0.79}}, "vibrations": {"method": "r²SCAN+rVV10, harmonic, with imaginary wavenumbers written as negative", "moving_atoms": "C14H19ORu", "zero_point_energy_less_the_reactants_eV": 0.03, "wavenumbers_per_cm": [3807, 3221, 3219, 3213, 3204, 3202, 3198, 3193, 3164, 3090, 3085, 3082, 3078, 3048, 3029, 3009, 3008, 3003, 2987, 1508, 1503, 1493, 1487, 1487, 1485, 1472, 1467, 1416, 1414, 1403, 1394, 1392, 1388, 1384, 1372, 1334, 1329, 1288, 1283, 1262, 1247, 1233, 1218, 1099, 1084, 1075, 1070, 1064, 1059, 1054, 1049, 1037, 1022, 991, 979, 936, 918, 907, 896, 885, 867, 858, 852, 841, 829, 824, 813, 799, 785, 679, 638, 618, 611, 608, 606, 599, 556, 484, 476, 432, 423, 389, 375, 363, 329, 319, 292, 281, 259, 238, 219, 217, 197, 164, 147, 98, 82, 80, 66, 63, 48, 40, 31, 16, 10]}, "positions_Å": "La77 5.92 7.82 15.74; La78 11.79 10.98 15.74; La80 9.79 8.00 15.93; O101 10.64 9.70 17.52; H104 9.85 10.20 17.77; Ru109 7.42 7.75 20.91; C110 9.44 8.27 20.20; C111 9.16 9.01 21.39; C112 9.18 10.50 21.56; C113 9.16 11.27 20.25; C114 8.92 8.05 22.44; C115 9.07 6.74 21.89; C116 9.39 6.87 20.51; H117 9.73 8.69 19.25; H118 8.33 10.79 22.19; H119 10.08 10.77 22.12; H120 9.09 12.34 20.43; H121 8.31 10.97 19.63; H122 10.07 11.08 19.68; H123 8.67 8.29 23.46; H124 8.95 5.81 22.43; H125 9.58 6.07 19.81; C126 5.46 8.02 21.80; C127 5.58 8.93 20.70; C128 5.40 10.42 20.73; C129 3.93 10.82 20.58; C130 5.78 8.15 19.52; C131 5.77 6.76 19.88; C132 5.57 6.69 21.30; H133 5.31 8.30 22.83; H134 5.80 10.82 21.66; H135 5.98 10.86 19.92; H136 3.32 10.39 21.38; H137 3.52 10.46 19.63; H138 3.82 11.90 20.61; H139 5.85 8.57 18.53; H140 5.89 5.93 19.21; H141 5.53 5.78 21.88"}, "reactions": [{"sort": "exchange of its EtCp with the face's O–H", "equation": "O–H* + Ru(EtCp)₂ → O–Ru(EtCp)* + EtCpH", "reacting_bonds": {"where_the_path's_search_began": "at an OH bonded to three La, with that group's own hydrogen", "bonds_to_form": ["H105–C126", "Ru109–O102"], "bonds_to_break": ["O102–H105"], "bonds_free_to_break_or_stay": ["Ru109–C126", "Ru109–C127", "Ru109–C130", "Ru109–C131", "Ru109–C132"]}, "outcome": "Two saddles were found on the path.", "values": [{"quantity": "barrier, from the bound molecule to the highest saddle", "eV": {"r²SCAN+rVV10": 2.3, "HSE06-D3(BJ)": 2.57, "optB88-vdW": 2.18, "rev-vdW-DF2": 2.26, "ωB97M-V": 2.84}, "agreement": "The slab's 5 methods with dispersion span 0.66 eV, or 29% of r²SCAN+rVV10's value."}, {"quantity": "energy of the highest saddle, from the reactants apart", "eV": {"r²SCAN+rVV10": 1.3, "HSE06-D3(BJ)": 1.32, "optB88-vdW": 1.08, "rev-vdW-DF2": 1.45, "ωB97M-V": 1.81}, "agreement": "The slab's 5 methods with dispersion agree on the sign, and span 0.73 eV, or 56% of r²SCAN+rVV10's value."}, {"quantity": "reaction energy with all the products on the surface, from the reactants apart", "eV": {"r²SCAN+rVV10": 0.87, "HSE06-D3(BJ)": 0.91, "optB88-vdW": 0.62, "rev-vdW-DF2": 1.04, "ωB97M-V": 1.29}, "agreement": "The slab's 5 methods with dispersion agree on the sign, and span 0.67 eV, or 77% of r²SCAN+rVV10's value."}, {"quantity": "reaction energy with the by-product in the gas, from the reactants apart", "eV": {"r²SCAN+rVV10": 1.72, "HSE06-D3(BJ)": 1.68, "optB88-vdW": 1.41, "rev-vdW-DF2": 1.68, "ωB97M-V": 1.93}, "agreement": "The slab's 5 methods with dispersion agree on the sign, and span 0.52 eV, or 30% of r²SCAN+rVV10's value."}, {"quantity": "desorption energy of the by-product, which includes the surface's relaxation afterwards, with no barrier searched for", "eV": {"r²SCAN+rVV10": 0.84, "HSE06-D3(BJ)": 0.76, "optB88-vdW": 0.79, "rev-vdW-DF2": 0.64, "ωB97M-V": 0.64}, "agreement": "The slab's 5 methods with dispersion agree on the sign, and span 0.20 eV, or 24% of r²SCAN+rVV10's value."}], "states": [{"state": "the path's start", "is": "a minimum", "energy_eV": -0.94, "lengths_Å": {"H105–C126": 3.04, "Ru109–O102": 3.75, "O102–H105": 0.96, "Ru109–C126": 2.19, "Ru109–C127": 2.22, "Ru109–C130": 2.19, "Ru109–C131": 2.17, "Ru109–C132": 2.18}, "bonded_neighbours_Å": {"O102": "H105 0.96, La76 2.45, La73 2.55, La81 2.81", "H105": "O102 0.96", "Ru109": "10 C at 2.17 to 2.22", "C126": "H133 1.08, C132 1.43, C127 1.43, Ru109 2.19", "C127": "C126 1.43, C130 1.43, C128 1.50, Ru109 2.22", "C130": "H139 1.08, C131 1.43, C127 1.43, Ru109 2.19", "C131": "H140 1.08, C132 1.43, C130 1.43, Ru109 2.17", "C132": "H141 1.08, C126 1.43, C131 1.43, Ru109 2.18"}, "bader_charges_e": {"O102": -1.31, "H105": 0.55, "Ru109": 0.64, "C126": -0.13, "C127": -0.1, "C130": -0.12, "C131": -0.11, "C132": -0.12, "sum over the atoms from the gas": -0.03}, "gap_eV": {"r²SCAN+rVV10": 3.54, "HSE06-D3(BJ)": 4.14}, "dipole_e_Å": 0.88, "other_bonds_since_the_reactants": "La75–O101 formed"}, {"state": "saddle 1", "is": "a saddle", "energy_eV": 0.67, "lengths_Å": {"H105–C126": 2.09, "Ru109–O102": 2.56, "O102–H105": 0.97, "Ru109–C126": 2.9, "Ru109–C127": 2.78, "Ru109–C130": 2.27, "Ru109–C131": 2.15, "Ru109–C132": 2.46}, "angles_deg": {"O102–H105–C126": 142, "Ru109–C126–H105": 64, "H105–O102–Ru109": 90, "C126–Ru109–O102": 64, "C127–Ru109–O102": 74, "C130–Ru109–O102": 104, "C131–Ru109–O102": 116, "C132–Ru109–O102": 84}, "imaginary_wavenumber_per_cm": 94, "bonded_neighbours_Å": {"O102": "H105 0.97, La73 2.52, La76 2.56", "H105": "O102 0.97", "Ru109": "8 C at 2.09 to 2.46", "C126": "H133 1.08, C127 1.40, C132 1.43", "C127": "C126 1.40, C130 1.43, C128 1.50", "C130": "H139 1.08, C131 1.43, C127 1.43, Ru109 2.27", "C131": "H140 1.08, C132 1.42, C130 1.43, Ru109 2.15", "C132": "H141 1.08, C131 1.42, C126 1.43, Ru109 2.46"}, "bader_charges_e": {"O102": -1.29, "H105": 0.54, "Ru109": 0.73, "C126": -0.1, "C127": -0.06, "C130": -0.14, "C131": -0.12, "C132": -0.13}, "gap_eV": {"r²SCAN+rVV10": 2.42, "HSE06-D3(BJ)": 3.38}, "dipole_e_Å": 0.5, "other_bonds_since_the_reactants": "O65–La81 and La75–O101 formed, and O65–La75 and La81–O102 parted"}, {"state": "intermediate 1", "is": "a minimum", "energy_eV": 0.41, "lengths_Å": {"H105–C126": 2.19, "Ru109–O102": 2.13, "O102–H105": 0.97, "Ru109–C126": 3.55, "Ru109–C127": 3.15, "Ru109–C130": 2.31, "Ru109–C131": 2.31, "Ru109–C132": 3.13}, "other_bonds_since_the_reactants": "O65–La81 and La75–O101 formed, and O65–La75 and La81–O102 parted"}, {"state": "saddle 2", "is": "a saddle", "energy_eV": 1.3, "lengths_Å": {"H105–C126": 1.28, "Ru109–O102": 2.04, "O102–H105": 1.37, "Ru109–C126": 2.97, "Ru109–C127": 3.08, "Ru109–C130": 2.6, "Ru109–C131": 2.2, "Ru109–C132": 2.4}, "angles_deg": {"O102–H105–C126": 150, "Ru109–C126–H105": 58, "H105–O102–Ru109": 94, "C126–Ru109–O102": 58, "C127–Ru109–O102": 72, "C130–Ru109–O102": 98, "C131–Ru109–O102": 109, "C132–Ru109–O102": 79}, "imaginary_wavenumber_per_cm": 972, "bonded_neighbours_Å": {"O102": "Ru109 2.04, La73 2.53, La76 2.56", "H105": "C126 1.28", "Ru109": "O102 2.04, C115 2.11, C116 2.12, C114 2.16, C111 2.17, C110 2.20, C131 2.20, C132 2.40", "C126": "H133 1.09, H105 1.28, C127 1.46, C132 1.48", "C127": "C130 1.38, C126 1.46, C128 1.49", "C130": "H139 1.08, C127 1.38, C131 1.44", "C131": "H140 1.08, C132 1.41, C130 1.44, Ru109 2.20", "C132": "H141 1.08, C131 1.41, C126 1.48, Ru109 2.40"}, "bader_charges_e": {"O102": -1.2, "H105": 0.34, "Ru109": 0.83, "C126": -0.16, "C127": -0.04, "C130": -0.11, "C131": -0.11, "C132": -0.14}, "gap_eV": {"r²SCAN+rVV10": 2.08, "HSE06-D3(BJ)": 3.12}, "dipole_e_Å": 0.73, "other_bonds_since_the_reactants": "O65–La81 and La75–O101 formed, and O65–La75 and La81–O102 parted"}, {"state": "the path's end", "is": "a minimum", "energy_eV": 0.87, "lengths_Å": {"H105–C126": 1.09, "Ru109–O102": 1.97, "O102–H105": 2.48, "Ru109–C126": 3.1, "Ru109–C127": 3.34, "Ru109–C130": 2.92, "Ru109–C131": 2.18, "Ru109–C132": 2.23}, "bonded_neighbours_Å": {"O102": "Ru109 1.97, La76 2.48, La73 2.61, La81 2.80", "H105": "C126 1.09", "Ru109": "O102 1.97, C115 2.14, C116 2.15, C111 2.18, C131 2.18, C114 2.19, C110 2.23, C132 2.23", "C126": "H105 1.09, H133 1.10, C127 1.50, C132 1.51", "C127": "C130 1.35, C128 1.49, C126 1.50", "C130": "H139 1.08, C127 1.35, C131 1.46", "C131": "H140 1.08, C132 1.41, C130 1.46, Ru109 2.18", "C132": "H141 1.08, C131 1.41, C126 1.51, Ru109 2.23"}, "bader_charges_e": {"O102": -1.21, "H105": 0.05, "Ru109": 0.88, "C126": 0.02, "C127": -0.04, "C130": -0.06, "C131": -0.09, "C132": -0.16}, "gap_eV": {"r²SCAN+rVV10": 1.84, "HSE06-D3(BJ)": 2.98}, "dipole_e_Å": 0.97, "other_bonds_since_the_reactants": "La75–O101 formed"}, {"state": "the surface after the step", "is": "a minimum", "lengths_Å": {"Ru109–O102": 1.83}, "bonded_neighbours_Å": {"O102": "Ru109 1.83, La76 2.48, La73 2.58, La81 3.03", "Ru109": "O102 1.83, C114 2.12, C115 2.13, C111 2.15, C116 2.16, C110 2.17"}, "bader_charges_e": {"O102": -1.18, "Ru109": 0.64}, "gap_eV": {"r²SCAN+rVV10": 2.13, "HSE06-D3(BJ)": 3.22}, "band_edges_from_the_vacuum_eV": {"r²SCAN+rVV10": {"highest_filled": -3.92, "lowest_empty": -1.79}, "HSE06-D3(BJ)": {"highest_filled": -4.46, "lowest_empty": -1.24}}, "dipole_e_Å": 0.76, "other_bonds_since_the_reactants": "La75–O101 formed, and O65–La75 parted"}, {"state": "the leaving gas", "is": "a molecule of C₇H₁₀", "lengths_Å": {"H105–C126": 1.1}, "bonded_neighbours_Å": {"H105": "C126 1.10", "C126": "H133 1.10, H105 1.10, C132 1.50, C127 1.50", "C127": "C130 1.35, C128 1.49, C126 1.50", "C130": "H139 1.08, C127 1.35, C131 1.46", "C131": "H140 1.08, C132 1.35, C130 1.46", "C132": "H141 1.08, C131 1.35, C126 1.50"}, "bader_charges_e": {"H105": 0.02, "C126": 0.01, "C127": -0.04, "C130": -0.05, "C131": -0.04, "C132": -0.05}, "homo_lumo_gap_eV": {"r²SCAN+rVV10": 3.97, "HSE06-D3(BJ)": 4.78}}], "vibrations_at_its_top": {"method": "r²SCAN+rVV10, harmonic, with imaginary wavenumbers written as negative", "moving_atoms": "C14H20ORu", "zero_point_energy_less_the_reactants_eV": -0.1, "wavenumbers_per_cm": [3218, 3204, 3202, 3189, 3184, 3173, 3167, 3098, 3095, 3082, 3074, 3063, 3038, 3022, 2995, 2990, 2987, 2979, 2949, 1577, 1528, 1516, 1501, 1497, 1489, 1483, 1466, 1459, 1424, 1422, 1412, 1396, 1394, 1387, 1377, 1355, 1337, 1330, 1291, 1289, 1266, 1259, 1232, 1227, 1186, 1096, 1090, 1089, 1087, 1082, 1077, 1074, 1052, 1037, 1029, 1001, 991, 979, 946, 935, 924, 908, 898, 890, 884, 849, 838, 827, 824, 795, 792, 785, 749, 717, 645, 625, 611, 601, 577, 531, 496, 464, 438, 430, 403, 382, 349, 295, 279, 270, 265, 240, 210, 196, 179, 170, 135, 111, 105, 91, 84, 75, 67, 50, 36, 29, 23, -981]}, "positions_Å": {"saddle 2": "La73 -3.66 4.57 15.90; La76 -0.06 4.63 16.35; O102 -2.09 4.22 17.86; H105 -2.24 5.42 18.51; Ru109 -1.55 3.20 19.53; C110 -0.95 1.70 21.02; C111 -2.20 1.34 20.45; C112 -3.49 1.12 21.18; C113 -4.72 1.54 20.38; C114 -2.00 1.15 19.04; C115 -0.64 1.47 18.74; C116 0.01 1.83 19.98; H117 -0.79 1.92 22.06; H118 -3.56 0.05 21.42; H119 -3.45 1.65 22.13; H120 -4.81 0.95 19.46; H121 -4.67 2.60 20.12; H122 -5.63 1.37 20.97; H123 -2.76 0.75 18.38; H124 -0.14 1.41 17.78; H125 1.05 2.11 20.09; C126 -2.12 6.11 19.58; C127 -3.23 5.63 20.40; C128 -4.66 5.99 20.18; C129 -5.60 5.61 21.33; C130 -2.75 4.69 21.30; C131 -1.32 4.61 21.20; C132 -0.93 5.44 20.13; H133 -2.08 7.17 19.29; H134 -4.74 7.06 19.99; H135 -5.02 5.50 19.26; H136 -5.29 6.08 22.26; H137 -5.62 4.53 21.48; H138 -6.62 5.93 21.11; H139 -3.35 4.13 22.00; H140 -0.66 4.21 21.96; H141 0.10 5.71 19.91", "the surface after the step": "La73 -3.68 4.59 15.85; La76 0.00 4.62 16.12; La81 -1.93 1.27 15.68; O102 -1.88 3.72 17.47; Ru109 -1.63 2.65 18.93; C110 -1.40 2.17 21.04; C111 -2.64 1.66 20.55; C112 -3.99 1.99 21.09; C113 -5.09 2.09 20.03; C114 -2.33 0.73 19.50; C115 -0.90 0.69 19.34; C116 -0.34 1.59 20.30; H117 -1.30 2.94 21.79; H118 -4.26 1.21 21.81; H119 -3.93 2.92 21.65; H120 -5.12 1.19 19.40; H121 -4.91 2.95 19.37; H122 -6.06 2.22 20.50; H123 -3.07 0.18 18.92; H124 -0.35 0.11 18.61; H125 0.71 1.81 20.40"}}, {"sort": "scission of its Ru–EtCp bond", "equation": "Ru(EtCp)₂ → Ru(EtCp)* + EtCp*", "reacting_bonds": {"where_the_path's_search_began": "with the molecule's Ru brought to an O atom bonded to four La, and its C to a La atom bonded to six O, across the bond between those", "bonds_to_form": ["Ru109–O82", "C115–La76"], "bonds_to_break": ["Ru109–C110", "Ru109–C111", "Ru109–C114", "Ru109–C115", "Ru109–C116"], "bonds_free_to_break_or_stay": ["O82–La76"]}, "outcome": "One saddle was found on the path. The product has a lower form, which a learned potential found and DFT relaxed, and the way to it wasn't calculated. The reaction energy is that form's.", "doubts": ["Some of these results are doubtful; see the notes after them."], "values": [{"quantity": "barrier, from the bound molecule to the highest saddle", "eV": {"r²SCAN+rVV10": 2.82, "HSE06-D3(BJ)": 3.0, "optB88-vdW": 2.73, "rev-vdW-DF2": 2.84, "ωB97M-V": 3.09}, "agreement": "The slab's 5 methods with dispersion span 0.36 eV, or 13% of r²SCAN+rVV10's value."}, {"quantity": "energy of the highest saddle, from the reactants apart", "eV": {"r²SCAN+rVV10": 1.82, "HSE06-D3(BJ)": 1.75, "optB88-vdW": 1.63, "rev-vdW-DF2": 2.03, "ωB97M-V": 2.05}, "agreement": "The slab's 5 methods with dispersion agree on the sign, and span 0.42 eV, or 23% of r²SCAN+rVV10's value."}, {"quantity": "reaction energy with all the products on the surface, from the reactants apart", "eV": {"r²SCAN+rVV10": 1.28, "HSE06-D3(BJ)": 1.06, "optB88-vdW": 1.0, "rev-vdW-DF2": 1.42, "ωB97M-V": 1.63}, "agreement": "The slab's 5 methods with dispersion agree on the sign, and span 0.63 eV, or 49% of r²SCAN+rVV10's value."}], "notes": ["Where two minima follow each other on the path, the saddle between them wasn't located. They can differ in conformation or in bonding."], "states": [{"state": "the saddle", "is": "a saddle", "energy_eV": 1.82, "lengths_Å": {"Ru109–O82": 2.27, "C115–La76": 3.62, "Ru109–C110": 3.48, "Ru109–C111": 2.71, "Ru109–C114": 2.19, "Ru109–C115": 2.71, "Ru109–C116": 3.48, "O82–La76": 2.55}, "angles_deg": {"C110–Ru109–O82": 87, "C111–Ru109–O82": 106, "C114–Ru109–O82": 122, "C115–Ru109–O82": 97, "C116–Ru109–O82": 82, "La76–O82–Ru109": 113, "Ru109–C115–La76": 77, "O82–La76–C115": 72}, "imaginary_wavenumber_per_cm": 54, "bonded_neighbours_Å": {"La76": "O64 2.42, O85 2.42, O88 2.42, O91 2.49, O102 2.51, O82 2.55, C116 3.07", "O82": "Ru109 2.27, La75 2.36, La76 2.55, La81 2.60", "Ru109": "C127 2.11, C126 2.13, C131 2.14, C130 2.15, C132 2.16, C114 2.19, O82 2.27", "C110": "H117 1.08, C116 1.40, C111 1.42", "C111": "C110 1.42, C114 1.44, C112 1.50", "C114": "H123 1.08, C115 1.42, C111 1.44, Ru109 2.19", "C115": "H124 1.08, C116 1.42, C114 1.42", "C116": "H125 1.08, C110 1.40, C115 1.42, La76 3.07"}, "bader_charges_e": {"La76": 2.18, "O82": -1.32, "Ru109": 0.72, "C110": -0.09, "C111": -0.11, "C114": -0.13, "C115": -0.13, "C116": -0.14, "sum over the atoms from the gas": -0.11}, "gap_eV": {"r²SCAN+rVV10": 1.58, "HSE06-D3(BJ)": 2.61}, "dipole_e_Å": 0.31, "other_bonds_since_the_reactants": "O65–La81 formed, and La55–O82, La62–O65, O65–La77 and La75–O91 parted"}, {"state": "the settled product", "bonded_neighbours_Å": {"La76": "O88 2.34, O85 2.36, O64 2.38, O102 2.43, O91 2.44, C115 2.94", "O82": "Ru109 1.82, La75 2.50, La81 2.53", "Ru109": "O82 1.82, C126 2.14, C132 2.14, C131 2.15, C127 2.16, C130 2.17", "C110": "H117 1.08, C111 1.41, C116 1.41", "C111": "C110 1.41, C114 1.41, C112 1.50", "C114": "H123 1.08, C115 1.41, C111 1.41", "C115": "H124 1.08, C114 1.41, C116 1.41, La76 2.94", "C116": "H125 1.08, C110 1.41, C115 1.41"}, "bader_charges_e": {"La76": 2.14, "O82": -1.15, "Ru109": 0.67, "C110": -0.13, "C111": -0.1, "C114": -0.13, "C115": -0.17, "C116": -0.14}, "gap_eV": {"r²SCAN+rVV10": 1.79, "HSE06-D3(BJ)": 2.74}, "dipole_e_Å": 0.01}], "notes_on_the_results": {"doubts": ["Ru109–C114 parted between intermediate 2 and the path's end, where no saddle was located, so the saddles given are those of other parts of the step.", "In the saddle the molecule comes within 2.8 Å of its periodic image, so the values are those of a crowded layer."]}}], "rates": {"about": "Rates are by transition-state theory, from each named method's energies on r²SCAN+rVV10's structures, with a value for each temperature. The spread is the range of the methods' logarithms. rev-vdW-DF2 and optB88-vdW are close kin, so their agreement shows little. Gases are ideal, with their translation, rigid rotation, symmetry number and spin. Calculated vibrations are r²SCAN+rVV10's harmonic ones, of the whole molecule and of the surface's light atoms that it engages. A small imaginary one counts as real, and any under 50 cm⁻¹ is raised to that. Estimated vibrations come from a rule of ours, which turns a gas's rigid motions into soft vibrations and is fitted to calculated ones, so their prefactors are only typical ones. On 919 calculated states, most of them outside that fit, it misses the free energy's thermal part by 12% on average (about 13-fold in a rate at 280 °C), and by far more with bulky ligands, so it's shifted to match a like calculated state where there is one. Every site is taken to cover 0.2 nm², to match the calculated one, to ignore its neighbours and to trap each molecule that strikes it while it's empty. Desorption follows from that by detailed balance. “At once” marks a constant over kT/h, about 10¹³ s⁻¹, where this theory fails and no spread is given. A reaction's rate is how fast an unreacted site is converted for good, if that were its only reaction. A product can fall back until its by-product leaves, or until a further step uses it up, which is assumed to take a second. Only the time that a site spends unreacted is counted, so a rate can exceed that step's. The rate includes the wait for a molecule, so it can't exceed the collisions, and methods that all reach that limit may still differ on the barrier. Tunnelling, other conformers and a weakly bound molecule's free gliding are left out, so the spread isn't the whole error. These are single steps on an ideal face, and not rates of growth.", "celsius": [150, 250, 350, 450], "gas_pressure_Pa": 10, "log10_collisions_with_a_site_per_second": [4.2, 4.1, 4.1, 4.1], "the_whole_molecule": {"vibrations": "calculated", "entropy_of_adsorption_J_per_mol_K_at_250_C_and_1_bar": -188, "desorption": {"log10_prefactor_per_second_at_250_C": 17.7, "arrhenius_activation_energy_eV_at_250_C": {"r²SCAN+rVV10": 0.89, "rev-vdW-DF2": 0.7, "optB88-vdW": 0.98, "HSE06-D3(BJ)": 1.13, "ωB97M-V": 0.92}, "log10_rate_constant_per_second": {"r²SCAN+rVV10": [7.1, 9.2, 10.5, 11.5], "rev-vdW-DF2": [9.4, 11.0, 12.0, 12.8], "optB88-vdW": [6.0, 8.2, 9.7, 10.8], "HSE06-D3(BJ)": [4.2, 6.8, 8.5, 9.8], "ωB97M-V": [6.7, 8.8, 10.2, 11.2], "spread": [5.2, 4.2, 3.5, 3.0]}}, "log10_share_of_sites_taken_if_it_did_not_react": {"r²SCAN+rVV10": [-2.9, -5.0, -6.4, -7.4], "rev-vdW-DF2": [-5.2, -6.8, -8.0, -8.7], "optB88-vdW": [-1.8, -4.1, -5.7, -6.8], "HSE06-D3(BJ)": [-0.3, -2.7, -4.4, -5.7], "ωB97M-V": [-2.5, -4.7, -6.2, -7.2], "spread": [4.9, 4.1, 3.6, 3.0]}}, "reactions": [{"equation": "O–H* + Ru(EtCp)₂ → O–Ru(EtCp)* + EtCpH", "vibrations": "calculated", "over_its_transition_state_from_the_bound_molecule": {"log10_prefactor_per_second_at_250_C": 12.3, "arrhenius_activation_energy_eV_at_250_C": {"r²SCAN+rVV10": 2.17, "rev-vdW-DF2": 2.13, "optB88-vdW": 2.05, "HSE06-D3(BJ)": 2.44, "ωB97M-V": 2.71}, "log10_rate_constant_per_second": {"r²SCAN+rVV10": [-13.6, -8.6, -5.3, -2.9], "rev-vdW-DF2": [-13.1, -8.3, -5.0, -2.6], "optB88-vdW": [-12.2, -7.5, -4.3, -2.0], "HSE06-D3(BJ)": [-16.8, -11.2, -7.5, -4.7], "ωB97M-V": [-20.1, -13.9, -9.7, -6.6], "spread": [7.9, 6.4, 5.4, 4.6]}}, "log10_reverse_rate_constant_per_second": {"r²SCAN+rVV10": [9.5, 10.2, 10.7, 11.1], "rev-vdW-DF2": [9.6, 10.3, 10.8, 11.2], "optB88-vdW": [9.1, 9.9, 10.4, 10.8], "HSE06-D3(BJ)": [9.7, 10.4, 10.9, 11.2], "ωB97M-V": [8.4, 9.3, 10.0, 10.4], "spread": [1.3, 1.1, 0.9, 0.8]}, "desorption_of_its_by_product": {"log10_prefactor_per_second_at_250_C": 19.1, "arrhenius_activation_energy_eV_at_250_C": {"r²SCAN+rVV10": 0.75, "optB88-vdW": 0.7, "HSE06-D3(BJ)": 0.67}, "log10_rate_constant_per_second": {"r²SCAN+rVV10": [10.1, 11.8, 13.0, "at once"], "rev-vdW-DF2": [12.5, "at once", "at once", "at once"], "optB88-vdW": [10.7, 12.3, "at once", "at once"], "HSE06-D3(BJ)": [11.1, 12.6, "at once", "at once"], "ωB97M-V": [12.5, "at once", "at once", "at once"], "spread": [2.4, null, null, null]}}, "log10_chance_that_a_colliding_molecule_reacts_before_it_leaves": {"r²SCAN+rVV10": [-20.8, -17.8, -15.8, -14.3], "rev-vdW-DF2": [-22.5, -19.3, -17.0, -15.4], "optB88-vdW": [-18.2, -15.7, -14.1, -12.8], "HSE06-D3(BJ)": [-21.0, -18.0, -16.0, -14.5], "ωB97M-V": [-26.8, -22.7, -19.9, -17.9], "spread": [8.6, 7.0, 5.8, 5.1]}, "log10_rate_per_site_per_second_if_it_were_the_only_reaction": {"r²SCAN+rVV10": [-16.6, -13.7, -11.7, -10.3], "rev-vdW-DF2": [-18.3, -15.1, -12.9, -11.3], "optB88-vdW": [-14.0, -11.6, -10.0, -8.8], "HSE06-D3(BJ)": [-17.1, -13.9, -11.9, -10.4], "ωB97M-V": [-22.6, -18.6, -15.8, -13.8], "spread": [8.6, 7.0, 5.8, 5.0]}}, {"equation": "Ru(EtCp)₂ → Ru(EtCp)* + EtCp*", "note": "By r²SCAN+rVV10 at 150 °C its product mostly falls back, so its rate rests on the assumed further step, and would be higher if that is quicker.", "vibrations": "calculated and estimated", "over_its_transition_state_from_the_bound_molecule": {"log10_prefactor_per_second_at_250_C": 12.3, "log10_rate_constant_per_second": {"r²SCAN+rVV10": [-20.4, -14.2, -9.9, -6.9], "rev-vdW-DF2": [-20.7, -14.4, -10.1, -7.0], "optB88-vdW": [-19.3, -13.3, -9.2, -6.2], "HSE06-D3(BJ)": [-22.5, -15.9, -11.4, -8.1], "ωB97M-V": [-23.6, -16.7, -12.1, -8.7], "spread": [4.3, 3.4, 2.9, 2.5]}}, "log10_rate_per_site_per_second_if_it_were_the_only_reaction": {"r²SCAN+rVV10": [-29.5, -26.6, -24.7, -23.3], "rev-vdW-DF2": [-31.2, -28.0, -25.9, -24.3], "optB88-vdW": [-26.2, -24.0, -22.4, -21.4], "HSE06-D3(BJ)": [-27.1, -24.5, -22.9, -21.8], "ωB97M-V": [-33.6, -30.0, -27.5, -25.7], "spread": [7.4, 6.0, 5.1, 4.3]}}]}, "run_times": ["placing of the adsorbate's starts, by geometry alone: 9 s on 4 vCPUs (AMD EPYC).", "relaxations with a learned potential, and not DFT, 2 runs (141 atoms): 2 to 58 s each on one shared H100.", "anneals by molecular dynamics, and relaxations with a learned potential, and not DFT, 3 runs (124 to 141 atoms): 42 to 88 s each on one shared H100.", "search for poses with the learned potential PET-MAD-S 1.6.0 and D3 (141 atoms): 2,018 s on 16 vCPUs (AMD EPYC).", "r²SCAN+rVV10 relaxation, with the learned potential PET-MAD choosing the steps, 13 runs (108 to 141 atoms): 48 to 348 s each on 16 vCPUs (AMD EPYC, Intel Xeon).", "r²SCAN+rVV10 single point, with a search for lower electronic states, 18 runs (108 to 141 atoms): 83 to 696 s each on 16 vCPUs (AMD EPYC, Intel Xeon).", "r²SCAN+rVV10 relaxation of a molecule in the DFT code, with the learned potential PET-MAD choosing the steps, 2 runs (33 atoms): 48 to 336 s each on 16 vCPUs (AMD EPYC).", "r²SCAN+rVV10 single point of a molecule in the DFT code, with a search for lower electronic states (33 atoms): 36 s on 16 vCPUs (AMD EPYC).", "search for the step's paths with the learned potential PET-MAD and D3(BJ), 2 runs (141 atoms): 12,177 to 13,327 s each on 16 vCPUs (AMD EPYC, Intel Xeon).", "first guesses at the step's saddles with the learned potential PET-MAD and D3(BJ), 2 runs (141 atoms): 494 to 767 s each on 16 vCPUs (AMD EPYC, Intel Xeon).", "searches for saddles and their ends with a learned potential, and not DFT, 6 runs (141 atoms): 18 to 567 s each on one shared H100.", "turning groups about their bonds, with no energies, 2 runs: 4 s each on 4 vCPUs (AMD EPYC).", "checks of the proposed structures with the learned potential PET-MAD and D3(BJ), 2 runs (141 atoms): 279 to 844 s each on 8 vCPUs (AMD EPYC).", "r²SCAN+rVV10 search for saddles and their ends in the DFT code, with the learned potential PET-MAD choosing the steps, 2 runs (141 atoms): 1,630 to 10,032 s each on 32 vCPUs (AMD EPYC, Intel Xeon).", "r²SCAN+rVV10 search for saddles and their ends in the DFT code, with the learned potential PET-MAD choosing the steps, 2 runs (141 atoms): 2,098 to 2,374 s each on 16 vCPUs (AMD EPYC).", "r²SCAN+rVV10 relaxation of a molecule in the DFT code, with the learned potential PET-MAD choosing the steps (17 atoms): 38 s on 8 vCPUs (AMD EPYC).", "r²SCAN+rVV10 single point of a molecule in the DFT code, with a search for lower electronic states (17 atoms): 71 s on 8 vCPUs (AMD EPYC).", "rev-vdW-DF2 single point of a molecule in the DFT code, with a search for lower electronic states (33 atoms): 32 s on 16 vCPUs (AMD EPYC).", "optB88-vdW single point of a molecule in the DFT code, with a search for lower electronic states (33 atoms): 22 s on 16 vCPUs (AMD EPYC).", "HSE06-D3(BJ) single point of a molecule in the DFT code, with a search for lower electronic states (33 atoms): 10 s on one H200.", "ωB97M-V single point of a molecule in the DFT code, with a search for lower electronic states (33 atoms): 20 s on one H200.", "rev-vdW-DF2 single point of a molecule in the DFT code, with a search for lower electronic states (17 atoms): 121 s on 8 vCPUs (Intel Xeon).", "optB88-vdW single point of a molecule in the DFT code, with a search for lower electronic states (17 atoms): 116 s on 8 vCPUs (Intel Xeon).", "HSE06-D3(BJ) single point of a molecule in the DFT code, with a search for lower electronic states (17 atoms): 190 s on 8 vCPUs (Intel Xeon).", "ωB97M-V single point of a molecule in the DFT code, with a search for lower electronic states (17 atoms): 527 s on 8 vCPUs (Intel Xeon).", "rev-vdW-DF2 single point, with a search for lower electronic states, 3 runs (108 to 141 atoms): 173 to 556 s each on 16 vCPUs (AMD EPYC, Intel Xeon).", "optB88-vdW single point, with a search for lower electronic states, 3 runs (108 to 141 atoms): 71 to 149 s each on 16 vCPUs (Intel Xeon).", "HSE06-D3(BJ) single point, with a search for lower electronic states, 3 runs (108 to 141 atoms): 329 to 970 s each on 16 vCPUs (AMD EPYC, Intel Xeon).", "ωB97M-V single point, with a search for lower electronic states, 3 runs (108 to 141 atoms): 1,093 to 3,177 s each on 16 vCPUs (AMD EPYC, Intel Xeon).", "rev-vdW-DF2 single points on 5 structures in the DFT code, with a search for lower electronic states (141 atoms): 404 s on 16 vCPUs (AMD EPYC).", "optB88-vdW single points on 5 structures in the DFT code, with a search for lower electronic states (141 atoms): 876 s on 16 vCPUs (Intel Xeon).", "HSE06-D3(BJ) single points on 5 structures in the DFT code, with a search for lower electronic states (141 atoms): 5,161 s on 16 vCPUs (Intel Xeon).", "ωB97M-V single points on 5 structures in the DFT code, with a search for lower electronic states (141 atoms): 17,797 s on 16 vCPUs (Intel Xeon).", "rev-vdW-DF2 single points on 3 structures in the DFT code, with a search for lower electronic states (141 atoms): 869 s on 16 vCPUs (Intel Xeon).", "optB88-vdW single points on 3 structures in the DFT code, with a search for lower electronic states (141 atoms): 446 s on 16 vCPUs (AMD EPYC).", "HSE06-D3(BJ) single points on 3 structures in the DFT code, with a search for lower electronic states (141 atoms): 1,163 s on 16 vCPUs (AMD EPYC).", "ωB97M-V single points on 3 structures in the DFT code, with a search for lower electronic states (141 atoms): 12,550 s on 16 vCPUs (Intel Xeon).", "r²SCAN+rVV10 force constants by finite differences in the DFT code, 15 runs (33 to 141 atoms): 395 to 3,441 s each on 16 vCPUs (AMD EPYC, Intel Xeon).", "r²SCAN+rVV10 force constants by finite differences in the DFT code (17 atoms): 1,327 s on 8 vCPUs (Intel Xeon)."]}